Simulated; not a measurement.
{"formula": "BaZnSnS4", "space_group": "Fdd2", "property": "point defect", "of": {"defect": "K on Ba's site", "site": ["Ba", "8a", 0, 0, 0.5]}, "method": {"name": "HSE06 supercell at one k-point, with the atoms held where r²SCAN+rVV10 left them after a search in PBEsol, and corrected for its size", "program": "VASP 6.6.1, with our DFT code for the band gap and the permittivities, and pydefect 0.10.1 for the correction", "known_error": "Only two deep acceptors' levels were checked, which were 0.06 and 0.13 eV deeper than measured; it binds localised holes less deeply than our study in r²SCAN, by up to 2 eV in the widest gaps."}, "notes": ["Charges from +3 to −1 were calculated, in a supercell of 56 atoms whose images lie 12.4 Å apart. There, at one mean-value k-point, away from Γ, VASP relaxed 17 defect structures with PBEsol, and then, with r²SCAN+rVV10, the best at each charge that the defect held. A relaxation stops, often at its first step in the second functional, once it is predicted to gain under 4 meV more in the first or 8 meV in the second, and that gain is counted. One that runs out of steps may have up to 50 meV left. The size correction (after Kumagai and Oba) uses a static permittivity of 7.5 to 9.1 by axis. Of three sites it is on the one that is lowest at a charge of −1, by 0.01 and 0.02 eV in PBEsol. Its other charges were started only there, and on another site its levels may differ.", "Only the nearest neighbours are listed, so longer bonds may be left out.", "The remaining notes are on the crystal's structure and ground state.", "The gap in r²SCAN+rVV10 is typically 20 to 30% too narrow, by our tests."], "caution": "Some of these results are doubtful; see the notes after them.", "structure": {"cell": {"a": 21.391, "b": 21.868, "c": 12.689}, "sites": [["Ba", "8a", 0, 0, 0.0034], ["Ba", "8a", 0, 0, 0.5], ["Ba", "16b", 0.001, 0.2482, 0.0019], ["Zn", "16b", 0.0723, 0.1253, 0.2143], ["Zn", "16b", 0.1115, 0.1246, 0.7501], ["Sn", "16b", 0.0701, 0.375, 0.2917], ["Sn", "16b", 0.1132, 0.3757, 0.752], ["S", "16b", 0.0277, 0.3759, 0.6327], ["S", "16b", 0.0327, 0.124, 0.8718], ["S", "16b", 0.0457, 0.1261, 0.3886], ["S", "16b", 0.0482, 0.3742, 0.1083], ["S", "16b", 0.1248, 0.4573, 0.3776], ["S", "16b", 0.1263, 0.4569, 0.8791], ["S", "16b", 0.125, 0.0431, 0.1294], ["S", "16b", 0.1245, 0.0432, 0.6266]], "relaxed_in": "r²SCAN+rVV10", "starting_structure": "a measured one from the Crystallography Open Database"}, "values": {"host_band_gap_eV": 3.42, "stable_charges": [0, -1], "further_charges_may_be_stable": true, "transition_levels": [{"charges": "0/-1", "above_valence_band_eV": null, "below_conduction_band_eV": null}]}, "ground_state": {"method": "r²SCAN+rVV10", "program": "our DFT code", "energy_above_hull_meV_per_atom": 10, "magnetic_order": "none"}, "notes_on_the_results": {"notes": ["VASP then ran HSE06 on two of the defect's structures and on the perfect cell, with the atoms held. Those are the states that were stable in r²SCAN or might become so, and the hybrid hasn't tested any other charge. The valence-band top is the perfect cell's highest level, moved by r²SCAN's step from its k-point to the true top, and the gap of 3.4 eV is HSE06's by our DFT code. These values leave out spin–orbit coupling, which narrows the ground state's gap by 0.02 eV.", "As the Fermi level rises through the gap, the defect's charge goes from 0 to −1. (0/−1) isn't settled: at a charge of 0, the study in r²SCAN, with self-interaction taken out, traps its hole, and the hybrid binds it less than that study does, and by under 0.6 eV if at all, on a structure from that study. It isn't known whether the defect can turn positive.", "Counting from the valence-band top, the study from r²SCAN+rVV10's energies, in the same gap, has (0/−1) at 0.60 eV. That study's energy at a charge of 0 isn't plain r²SCAN's, whose self-interaction tends to spread a carrier. The trapped hole's energy is taken from its orbital, as calculated in the same structure without that carrier.", "At a charge of −1, it has 8 S at 3.26 Å, where Ba had 8 S at 3.25 Å.", "With self-interaction taken out, the study in r²SCAN traps a hole 0.60 eV from the valence-band top, at a charge of 0. Methods can differ by half an eV or more on such a carrier, even on one structure.", "These further numbers aren't settled. A state at a charge of 0 isn't counted, since a carrier is bound less than in r²SCAN with its self-interaction taken out. If it is counted, then by HSE06's own states, at 0 and −1, (0/−1) lies 0.26 eV above the valence-band top.", "No starting structure put a second hole into the first one's distortion, so a state with two may lie lower than any here, which would deepen its level or add one.", "HSE06 often makes so wide a gap too narrow, by a few tenths of an eV or, in the widest, by over 2 eV, so levels may lie further from one edge or both than is given, and one just inside the true gap may be missed."]}, "run_times": {"this_property": ["Our DFT code, r²SCAN single point, 2 runs (56 atoms): 15 s (2×2×2 k-mesh) and 43 s (3×3×3 k-mesh) on 16 vCPUs (AMD EPYC).", "Our DFT code, r²SCAN single point with band energies, 2 runs (56 atoms, 2×2×2 k-mesh): 27 s (bands at 4 k-points) and 60 s (bands at 35 k-points) on 16 vCPUs (AMD EPYC).", "Our DFT code, HSE06 single point with band energies (56 atoms, 4 k-points, bands at 1 k-point): 11 min on 32 vCPUs (Intel Xeon).", "Our DFT code, r²SCAN single point with band energies (56 atoms, 3×3×3 k-mesh, bands at 4 k-points): 83 s on 16 vCPUs (Intel Xeon).", "Our DFT code, r²SCAN DFPT Γ-point phonons, permittivity and Born charges with their ground state (56 atoms, 16 k-points, further k-points of its own for the field's response): 20 min on 16 vCPUs (Intel Xeon).", "pydefect, finite-size charge corrections, 25 runs: 2 to 3 s each on 4 vCPUs, summing to 54 s.", "Its runs, timed or not, include those on the perfect crystal, and the semilocal search for the defect's structures."]}}